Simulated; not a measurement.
{"formula": "MgAl2O4", "space_group": "Fd-3m", "property": "a dopant's or impurity's charge states, levels and formation energy", "of": {"defect": "Ir on Al's site"}, "series": ["Guests on Al's site in MgAl2O4 (Fd-3m)", "Ir on Al's site in different crystals"], "results": {"r²SCAN": {"method": {"name": "r²SCAN supercell at one k-point, searched from several starting structures in PBEsol, corrected for its size, and set against HSE06's band edges", "program": "VASP 6.6.1 for the supercells and the alignment of the band edges, and our DFT code for the host's permittivities, gap in HSE06 and competing phases, with our own scripts for the search, the relaxations and the size correction", "known_error": "As it's run here, against 33 measured levels of 4d and 5d metals on a site (21 in Si or Ge), this method was 0.18 eV off on average, or 14% of the gap (35% at worst), and mostly too high, where guessing mid-gap is 26% off. Any that it didn't find in the gap (5) count as at its edge. That passed our mark. The tests of the method as it's run here weren't blind: the calculation, and our rules for which values count, were refined after results on those cases had been seen, though nothing was fitted to them. Formation energies were checked only for 8 interstitial 3d metals in Si, and were 0.43 eV (16%) from measured ones on average, and mostly too low.", "formation_energies": "They are VASP's, and aren't shifted to our DFT code's, since no repeat in that code gave one. Only one of the host's elements is set by our DFT code's formation energy of the host. VASP's PAW files here are lighter, and on 247 binary compounds such files' formation energies differed from our DFT code's by 2% on average, but by up to 0.6 eV an ion in oxides."}, "values": {"stable_charges": null, "transition_levels": null, "formation_energy_with_fermi_level_at_valence_band_top_eV": null, "formation_energy_with_fermi_level_in_mid_gap_eV": null}}, "HSE06": {"method": {"name": "HSE06 supercell at one k-point, with the atoms relaxed from where r²SCAN left them after a search in PBEsol, and also from where the other hybrid did, and corrected for its size", "program": "Our DFT code, after the semilocal runs in VASP 6.6.1, with our own scripts for the search, the relaxations and the size correction", "known_error": "As it's run here, against 33 measured levels of 4d and 5d metals on a site (21 in Si or Ge), this method was 0.12 eV off on average, or 10% of the gap (32% at worst), and mostly too high, where guessing mid-gap is 26% off. Any that it didn't find in the gap (6) count as at its edge. That passed our mark. The tests of the method as it's run here weren't blind: the calculation, and our rules for which values count, were refined after results on those cases had been seen, though nothing was fitted to them."}, "values": {"stable_charges": null, "transition_levels": null}}, "DD-RSH-CAM": {"method": {"name": "DD-RSH-CAM supercell at one k-point, with the atoms relaxed from where r²SCAN left them after a search in PBEsol, and corrected for its size", "program": "Our DFT code, after the semilocal runs in VASP 6.6.1, with our own scripts for the search, the relaxations and the size correction", "known_error": "As it's run here, against 31 measured levels of 4d and 5d metals on a site (21 in Si or Ge), this method was 0.17 eV off on average, or 13% of the gap (32% at worst), and mostly too high, where guessing mid-gap is 25% off. Any that it didn't find in the gap (6) count as at its edge. That passed our mark. It gave no value for 2 more. The tests of the method as it's run here weren't blind: the calculation, and our rules for which values count, were refined after results on those cases had been seen, though nothing was fitted to them."}, "values": {"stable_charges": null, "transition_levels": null}}}, "explaining_quantities": {"about": "These are for the first supercell, and the charges that came out stable, except those whose energy is only an estimate. Each functional relaxes from the last one's structure, and stops once it's predicted to gain under 8 meV more (16 in r²SCAN, after its first step), so distances may be a few hundredths of an Å off its own minimum, or still the last one's. One k-point can split bonds that should be equal, by as much as 6% for a soft centre in a narrow gap, and so a splitting of that size doesn't show a real distortion. A guest's move off its site may be false too. Orbitals are Kohn–Sham ones at the supercell's one k-point, which misses the band edges, and count from that functional's own valence-band top with no correction for the cell's charge, so they aren't transition levels. The nearest atoms needn't all be bonded.", "host_band_edges_on_r²SCAN's_structure_with_the_mean_potentials_aligned": {"r²SCAN": {"valence_band_top_eV": 0.0, "conduction_band_bottom_eV": 6.2}, "HSE06": {"valence_band_top_eV": -0.86, "conduction_band_bottom_eV": 6.32}}, "r²SCAN": {"moments_and_shares": "within VASP's atomic spheres", "nearest_atoms_of_the_replaced_atom_Å": {"O": [1.92, 1.92, 1.92, 1.92, 1.92, 1.92]}, "by_charge": {"+2": {"is_settled": false, "nearest_atoms_Å": {"O": [1.96, 1.96, 1.97, 1.98, 1.99, 1.99]}, "guest_off_its_site_Å": 0.0, "largest_move_of_a_host_atom_Å": 0.11, "the_cell's_moment_μB": 2, "moment_on_the_guest_μB": 1.24, "highest_filled_orbital": {"eV": 0.37, "percent_on_the_guest": 60}, "lowest_empty_orbital": {"eV": 0.82, "percent_on_the_guest": 67}}, "+1": {"is_settled": false, "nearest_atoms_Å": {"O": [2.0, 2.01, 2.01, 2.01, 2.05, 2.06]}, "guest_off_its_site_Å": 0.01, "largest_move_of_a_host_atom_Å": 0.15, "the_cell's_moment_μB": 1, "moment_on_the_guest_μB": 0.72, "highest_filled_orbital": {"eV": 1.05, "percent_on_the_guest": 68}, "lowest_empty_orbital": {"eV": 1.6, "percent_on_the_guest": 72}}, "0": {"is_settled": false, "nearest_atoms_Å": {"O": [2.07, 2.07, 2.07, 2.07, 2.07, 2.07]}, "guest_off_its_site_Å": 0.01, "largest_move_of_a_host_atom_Å": 0.17, "the_cell's_moment_μB": 0, "highest_filled_orbital": {"eV": 1.97, "percent_on_the_guest": 79}, "lowest_empty_orbital": {"eV": 5.75, "percent_on_the_guest": 69}}, "-1": {"is_settled": false, "nearest_atoms_Å": {"O": [2.1, 2.11, 2.11, 2.11, 2.38, 2.39]}, "guest_off_its_site_Å": 0.0, "the_cell's_moment_μB": 1, "moment_on_the_guest_μB": 0.74, "highest_filled_orbital": {"eV": 4.0, "percent_on_the_guest": 68}, "lowest_empty_orbital": {"eV": 5.78, "percent_on_the_guest": 76}}, "-2": {"is_settled": false, "nearest_atoms_Å": {"O": [2.11, 2.11, 2.11, 2.12, 2.76, 2.77]}, "guest_off_its_site_Å": 0.04, "largest_move_of_a_host_atom_Å": 0.92, "the_cell's_moment_μB": 0, "highest_filled_orbital": {"eV": 4.0, "percent_on_the_guest": 79}, "lowest_empty_orbital": {"eV": 6.61, "percent_on_the_guest": 74}}}}, "HSE06": {"moments_and_shares": "Hirshfeld's and Voronoi's, in our DFT code", "nearest_atoms_of_the_replaced_atom_Å": {"O": [1.92, 1.92, 1.92, 1.92, 1.92, 1.92]}, "by_charge": {"+2": {"is_settled": false, "nearest_atoms_Å": {"O": [1.93, 1.93, 1.95, 1.95, 1.97, 1.97]}, "guest_off_its_site_Å": 0.0, "largest_move_of_a_host_atom_Å": 0.11, "the_cell's_moment_μB": 2, "moment_on_the_guest_μB": 1.28, "highest_filled_orbital": {"eV": 0.27, "percent_on_the_guest": 45}, "lowest_empty_orbital": {"eV": 2.05, "percent_on_the_guest": 57}}, "+1": {"is_settled": false, "nearest_atoms_Å": {"O": [1.98, 1.98, 1.98, 1.98, 2.03, 2.03]}, "guest_off_its_site_Å": 0.0, "largest_move_of_a_host_atom_Å": 0.12, "the_cell's_moment_μB": 1, "moment_on_the_guest_μB": 0.72, "highest_filled_orbital": {"eV": 1.05, "percent_on_the_guest": 56}, "lowest_empty_orbital": {"eV": 3.13, "percent_on_the_guest": 64}}, "0": {"is_settled": false, "nearest_atoms_Å": {"O": [2.04, 2.05, 2.05, 2.05, 2.05, 2.06]}, "guest_off_its_site_Å": 0.01, "largest_move_of_a_host_atom_Å": 0.15, "the_cell's_moment_μB": 0, "highest_filled_orbital": {"eV": 2.04, "percent_on_the_guest": 63}, "lowest_empty_orbital": {"eV": 7.48, "percent_on_the_guest": 54}}, "-1": {"is_settled": false, "nearest_atoms_Å": {"O": [2.08, 2.08, 2.08, 2.08, 2.36, 2.37]}, "guest_off_its_site_Å": 0.0, "largest_move_of_a_host_atom_Å": 0.47, "the_cell's_moment_μB": 1, "moment_on_the_guest_μB": 0.72, "highest_filled_orbital": {"eV": 4.22, "percent_on_the_guest": 58}, "lowest_empty_orbital": {"eV": 7.29, "percent_on_the_guest": 55}}, "-2": {"is_settled": false, "nearest_atoms_Å": {"O": [2.08, 2.08, 2.08, 2.09, 2.76, 2.77]}, "guest_off_its_site_Å": 0.03, "largest_move_of_a_host_atom_Å": 0.91, "the_cell's_moment_μB": 0, "highest_filled_orbital": {"eV": 4.17, "percent_on_the_guest": 66}, "lowest_empty_orbital": {"eV": 8.03, "percent_on_the_guest": 5}}}}, "DD-RSH-CAM": {"moments_and_shares": "Hirshfeld's and Voronoi's, in our DFT code", "nearest_atoms_of_the_replaced_atom_Å": {"O": [1.91, 1.91, 1.91, 1.91, 1.91, 1.91]}, "by_charge": {"+4": {"is_settled": false, "nearest_atoms_Å": {"O": [1.89, 1.89, 1.89, 1.89, 1.89, 1.9]}, "guest_off_its_site_Å": 0.0, "largest_move_of_a_host_atom_Å": 0.17, "the_cell's_moment_μB": 2, "moment_on_the_guest_μB": 1.87, "highest_filled_orbital": {"eV": -0.2, "percent_on_the_guest": 0}, "lowest_empty_orbital": {"eV": 3.76, "percent_on_the_guest": 54}}, "+3": {"is_settled": false, "nearest_atoms_Å": {"O": [1.89, 1.89, 1.89, 1.89, 1.89, 1.89]}, "guest_off_its_site_Å": 0.0, "largest_move_of_a_host_atom_Å": 0.13, "the_cell's_moment_μB": 3, "moment_on_the_guest_μB": 1.86, "highest_filled_orbital": {"eV": -0.17, "percent_on_the_guest": 0}, "lowest_empty_orbital": {"eV": 3.59, "percent_on_the_guest": 54}}, "+2": {"is_settled": false, "nearest_atoms_Å": {"O": [1.89, 1.9, 1.94, 1.95, 1.95, 1.95]}, "guest_off_its_site_Å": 0.0, "largest_move_of_a_host_atom_Å": 0.11, "the_cell's_moment_μB": 2, "moment_on_the_guest_μB": 1.41, "highest_filled_orbital": {"eV": 0.11, "percent_on_the_guest": 40}, "lowest_empty_orbital": {"eV": 4.52, "percent_on_the_guest": 60}}, "+1": {"is_settled": false, "nearest_atoms_Å": {"O": [1.97, 1.97, 1.97, 1.97, 2.02, 2.02]}, "guest_off_its_site_Å": 0.0, "largest_move_of_a_host_atom_Å": 0.12, "the_cell's_moment_μB": 1, "moment_on_the_guest_μB": 0.78, "highest_filled_orbital": {"eV": 0.94, "percent_on_the_guest": 53}, "lowest_empty_orbital": {"eV": 5.68, "percent_on_the_guest": 67}}, "0": {"is_settled": false, "nearest_atoms_Å": {"O": [2.03, 2.04, 2.04, 2.04, 2.04, 2.05]}, "guest_off_its_site_Å": 0.01, "largest_move_of_a_host_atom_Å": 0.14, "the_cell's_moment_μB": 0, "highest_filled_orbital": {"eV": 1.94, "percent_on_the_guest": 62}, "lowest_empty_orbital": {"eV": 10.02, "percent_on_the_guest": 17}}, "-1": {"is_settled": false, "nearest_atoms_Å": {"O": [2.07, 2.08, 2.08, 2.08, 2.36, 2.36]}, "guest_off_its_site_Å": 0.0, "largest_move_of_a_host_atom_Å": 0.47, "the_cell's_moment_μB": 1, "moment_on_the_guest_μB": 0.75, "highest_filled_orbital": {"eV": 4.25, "percent_on_the_guest": 57}, "lowest_empty_orbital": {"eV": 9.87, "percent_on_the_guest": 27}}, "-2": {"is_settled": false, "nearest_atoms_Å": {"O": [2.08, 2.08, 2.08, 2.08, 2.75, 2.76]}, "guest_off_its_site_Å": 0.03, "largest_move_of_a_host_atom_Å": 0.9, "the_cell's_moment_μB": 0, "highest_filled_orbital": {"eV": 4.6, "percent_on_the_guest": 67}, "lowest_empty_orbital": {"eV": 10.15, "percent_on_the_guest": 4}}}}}, "structure": {"host": {"relaxed_in": "r²SCAN", "relaxed_by": "our DFT code", "origin_choice": 2, "cell": {"a": 8.085}, "sites": [["Mg", "8a", 0.125, 0.125, 0.125], ["Al", "16d", 0.5, 0.5, 0.5], ["O", "32e", 0.2636, 0.2636, 0.2636]], "starting_structure": "a measured one from the Crystallography Open Database"}, "defect_in_r²SCAN": {"supercell_vectors_Å": [[-8.085, -4.042, 4.042], [-4.042, 4.042, 8.085], [-4.042, 8.085, -4.042]], "the_16_nearest_atoms_from_the_guest_by_charge_Å": {"+2, not settled": [["O", -0.12, -1.95, -0.13], ["O", 0.12, 1.95, 0.13], ["O", 1.97, 0.13, 0.12], ["O", -1.97, -0.13, -0.12], ["O", -0.13, -0.14, -1.98], ["O", 0.12, 0.14, 1.98], ["Al", 2.09, 0.0, 2.09], ["Al", -2.09, 0.0, -2.09], ["Al", -2.1, -2.09, -0.02], ["Al", 2.1, 2.09, 0.02], ["Al", -0.02, -2.09, -2.1], ["Al", 0.02, 2.09, 2.1], ["O", -1.91, -1.9, -1.91], ["O", 1.91, 1.9, 1.91], ["Mg", 1.04, -3.07, 1.05], ["Mg", -1.05, 3.07, -1.05]], "+1, not settled": [["O", -1.99, -0.17, -0.13], ["O", -0.13, -0.17, -1.99], ["O", 0.14, 0.16, 2.0], ["O", 2.0, 0.16, 0.13], ["O", 0.16, 2.04, 0.16], ["O", -0.16, -2.05, -0.16], ["Al", -2.07, -0.03, -2.08], ["Al", 2.08, 0.02, 2.08], ["Al", 0.02, 2.09, 2.08], ["Al", 2.08, 2.09, 0.02], ["Al", -2.07, -2.1, -0.02], ["Al", -0.02, -2.1, -2.08], ["O", 1.93, 1.92, 1.93], ["O", -1.93, -1.93, -1.93], ["Mg", -1.02, 3.05, -1.03], ["Mg", -3.05, 1.03, 1.03]], "0, not settled": [["O", -0.17, -0.18, -2.05], ["O", 2.05, 0.17, 0.18], ["O", -2.06, -0.18, -0.17], ["O", 0.17, 2.06, 0.18], ["O", 0.17, 0.17, 2.06], ["O", -0.17, -2.06, -0.17], ["Al", -2.06, -0.04, -2.06], ["Al", -0.03, -2.07, -2.06], ["Al", 2.06, 0.04, 2.07], ["Al", 2.07, 2.07, 0.04], ["Al", -2.07, -2.07, -0.03], ["Al", 0.03, 2.07, 2.07], ["Mg", 1.01, 1.02, -3.02], ["Mg", 3.03, -1.02, -1.01], ["Mg", -3.03, 1.02, 1.02], ["Mg", -1.02, 3.03, -1.01]], "-1, not settled": [["O", 0.19, 0.24, 2.08], ["O", 2.08, 0.24, 0.19], ["O", -2.08, -0.24, -0.19], ["O", -0.19, -0.24, -2.09], ["O", -0.24, -2.35, -0.24], ["O", 0.25, 2.37, 0.25], ["Al", 2.06, 0.07, 2.06], ["Al", -2.06, -0.08, -2.06], ["Al", -2.06, -2.12, -0.05], ["Al", -0.04, -2.12, -2.06], ["Al", 0.05, 2.12, 2.06], ["Al", 2.06, 2.12, 0.05], ["Mg", -2.98, 1.01, 0.99], ["Mg", 0.99, 1.01, -2.98], ["Mg", -0.98, -1.01, 2.99], ["Mg", 2.99, -1.01, -0.99]], "-2, not settled": [["O", -0.2, -0.33, -2.07], ["O", -2.07, -0.33, -0.2], ["O", 0.22, 0.26, 2.09], ["O", 2.09, 0.26, 0.22], ["O", -0.31, -2.73, -0.31], ["O", 0.37, 2.72, 0.37], ["Al", -2.06, -0.17, -2.05], ["Al", 2.08, 0.08, 2.08], ["Al", 2.08, 2.14, 0.08], ["Al", 0.08, 2.14, 2.08], ["Al", -0.05, -2.2, -2.04], ["Al", -2.04, -2.21, -0.05], ["Mg", 0.97, 0.96, -2.9], ["Mg", -2.91, 0.96, 0.97], ["Mg", -0.96, 2.94, -0.96], ["Mg", 2.95, -1.03, -0.94]]}}}, "notes": {"on all the methods": ["Charges from +4 to −2 were calculated, in a supercell of 84 atoms whose images lie 9.9 Å apart. There, at one mean-value k-point, away from Γ, VASP relaxed 29 defect structures with PBEsol, and then, with r²SCAN, the best at each charge that the defect held. A relaxation stops, often at its first step in the second functional, once it is predicted to gain under 4 meV more in the first or 8 meV in the second (16 after its first step), and that gain is counted. One that runs out of steps may have up to 50 meV left. The size correction (after Kumagai and Oba) uses a static permittivity of 8.0.", "An electron that might trap itself beside it wasn't sought.", "Only the nearest neighbours are listed, so longer bonds may be left out.", "Every value leaves out spin–orbit coupling, which in r²SCAN hardly changes the host's gap. It is strong in the 5d shell of Ir, so any level or spin that involves that shell is less sure.", "The host was relaxed with its symmetry kept. On a coarser k-mesh that both codes took, VASP's gap with the supercell's PAW files differs from our DFT code's in HSE06 by −0.018 eV (−0.3%), and in DD-RSH-CAM by −0.079 eV (−0.9%). The conduction-band bottom is set by our DFT code's gap, so depths below it from VASP's cells would change by as much against VASP's own.", "DD-RSH-CAM's share of exact exchange comes from the electronic permittivity in r²SCAN, and wasn't made self-consistent. Fitted to the screening in the random-phase approximation on r²SCAN's bands, its inverse range is 1.50 Å⁻¹.", "The search can miss a lower structure. In the quickest 59 settled defects of a random sample, twelve further random starting structures at each charge that they held lowered the least energy at some Fermi level by over 0.1 eV in 8, in r²SCAN's first supercell, and by up to 1.3 eV (26% of that gap). This record's search had no such random structures.", "To scale any error here, 0.1 eV is 1.4% of this crystal's gap in HSE06. The tests and other runs of ours that the methods' notes cite mostly used earlier builds of the programs."], "on r²SCAN": ["At a charge of +3, HSE06's search found another spin lower, by up to 0.40 eV. That may not have been run or counted in r²SCAN, so its energy there may be too high, and a level wrong or missing.", "The band edges are HSE06's, by our DFT code, 7.2 eV apart, with the top placed by VASP. Aligned by the mean electrostatic potential, HSE06's valence-band top lies 0.86 eV below r²SCAN's, and its conduction-band bottom 0.11 eV above r²SCAN's, whose gap is 6.20 eV with the supercell's settings. Unless it is said below, a deep level stays put while those edges move, so its depth changes by that edge's shift.", "The defect's levels aren't settled, since at a charge of −1 a run didn't finish or didn't settle.", "The study goes on without counting those runs of the defect, so none of the numbers below is settled.", "At a charge of 0, it has 6 O at 2.07 Å, where Al had 6 O at 1.92 Å. At a charge of −1, with one unpaired electron and 75% of the atoms' spin on one Ir, it has 6 O at 2.10 to 2.39 Å, where Al had 6 O at 1.92 Å. At a charge of +1, with one unpaired electron and 74% of the atoms' spin on one Ir, it has 6 O at 2.00 to 2.06 Å, where Al had 6 O at 1.92 Å. At a charge of +2, with two unpaired electrons and 66% of the atoms' spin on one Ir, it has 6 O at 1.96 to 1.99 Å, where Al had 6 O at 1.92 Å. At a charge of −2, it has 4 O at 2.11 Å, where Al had 6 O at 1.92 Å (of which 2 O are now 2.77 Å away), and 2 O atoms have moved 0.8 to 0.9 Å away from the defect's site.", "Formation energy, not settled: 0.90 eV with the Fermi level in mid-gap (−2.63 eV at the valence-band top and −1.09 eV at the conduction-band bottom), under the conditions of growth that favour the defect most, with chemical potentials, counted from the elements at 0 K, of 0.00 eV for Ir and −6.28 eV for Al, in equilibrium with elemental Ir, solid IrO₂ from the Materials Project and solid MgO from the Materials Project. Where the energy is below zero, the defect would form until it had moved the Fermi level.", "At a charge of +1 the defect can capture an electron from the conduction-band bottom, which frees 4.74 eV. Its luminescence isn't settled, since its levels aren't, so these numbers are only for information. The atoms then move, by 0.9 amu^½ Å in mass-weighted distance, and give 0.95 eV to phonons, so the emission peaks at 3.80 eV. Of that relaxation, 0.47 eV is the correction for the cell's size, mostly for the ions' polarisation beyond it. The motion and its forces are only those within the cell. By the forces that set off that motion, the phonons' mean energy is 86 meV, and so the Huang–Rhys factor is 11. That makes the band 0.67 eV wide at half its height in the cold, and 0.70 eV at 300 K. The two states' parabolas cross 3.8 eV up, which is the classical barrier to capture without light. Any error in HSE06's gap passes into these energies.", "At a charge of −1 at least one starting structure didn't settle, or moved atoms too far out for this cell, and is left out. Where Ir has a partly filled d or f shell, its levels are less sure, since r²SCAN misplaces such a shell.", "The chemical potentials rest on energies at 0 K in r²SCAN, by our DFT code, of the elements, the host and any competing phases, each relaxed within its symmetry and searched for lower magnetic states in small cells. Those phases were picked from lists of known and predicted crystals by earlier calculations and learned potentials' estimates, so one may have been missed. Unmeasured cells that seem to be only the host with a little of the guest weren't counted."], "on HSE06": ["The defect's levels aren't settled, since at a charge of −1 a run didn't finish or didn't settle. The study goes on without counting those runs of the defect, so none of the numbers below is settled.", "Our DFT code then relaxed the perfect cell and nine of the defect's structures in HSE06, on the same lattice. The perfect cell's atoms hardly moved. The valence-band top and the gap of 7.18 eV are HSE06's by our DFT code for the crystal's own cell, whose atoms were relaxed likewise, but on a k-mesh and with its symmetry kept. That hardly changed the gap.", "At each structure's end our DFT code searched for a lower electronic state, with the net spin free. The atoms were held in that search, so it can miss a state that is lower only once they have moved. At a charge of +3 the state that counts is that search's, with three unpaired electrons, and lies 0.40 eV below the state with one unpaired electron from which the search began, which is part of its gain on relaxing.", "At a charge of +4 the defect was also relaxed from the structure and spin that it has in DD-RSH-CAM, which gave the state that counts, whose gain on relaxing is from there.", "At a charge of 0, it has 6 O at 2.05 Å, where Al had 6 O at 1.92 Å. At a charge of +1, with one unpaired electron and 71% of the atoms' spin on one Ir, it has 6 O at 1.98 to 2.03 Å, where Al had 6 O at 1.92 Å. At a charge of −1, with one unpaired electron and 72% of the atoms' spin on one Ir, it has 6 O at 2.08 to 2.37 Å, where Al had 6 O at 1.92 Å. At a charge of +2, with two unpaired electrons and 64% of the atoms' spin on one Ir, it has 6 O at 1.93 to 1.97 Å, where Al had 6 O at 1.92 Å. At a charge of −2, it has 4 O at 2.08 Å, where Al had 6 O at 1.92 Å (of which 2 O are now 2.77 Å away), and 2 O atoms have moved 0.8 to 0.9 Å away from the defect's site.", "The defect's own relaxation in HSE06 gained 0.06 eV at +4, 0.54 eV at +3, 0.08 eV at +2, 0.07 eV at +1, 0.04 eV at 0, 0.04 eV at −1 and 0.04 eV at −2.", "At a charge of +1 the defect can capture an electron from the conduction-band bottom, which frees 4.84 eV. Its luminescence isn't settled, since its levels aren't, so these numbers are only for information. The atoms then move, by 1.0 amu^½ Å in mass-weighted distance, and give 1.04 eV to phonons, so the emission peaks at 3.80 eV. Of that relaxation, 0.47 eV is the correction for the cell's size, mostly for the ions' polarisation beyond it. The motion and its forces are only those within the cell. By the forces that set off that motion, the phonons' mean energy is 87 meV, and so the Huang–Rhys factor is 12. That makes the band 0.71 eV wide at half its height in the cold, and 0.73 eV at 300 K. The two states' parabolas cross 3.5 eV up, which is the classical barrier to capture without light. Any error in HSE06's gap passes into these energies.", "At a charge of −1 at least one starting structure didn't settle, or moved atoms too far out for this cell, and is left out. Where Ir has a partly filled d or f shell, its levels are less sure, since its starting structures and spins come from semilocal functionals, and a hybrid too can misplace such a shell."], "on DD-RSH-CAM": ["The defect's levels aren't settled, since at a charge of −1 a run didn't finish or didn't settle. The study goes on without counting those runs of the defect, so none of the numbers below is settled.", "Our DFT code then relaxed the perfect cell and eight of the defect's structures in DD-RSH-CAM, on the same lattice. The perfect cell's atoms moved by up to 0.01 Å, which gained 0.05 eV, and the defect's structures were given the same moves beforehand. The valence-band top and the gap of 9.24 eV are DD-RSH-CAM's by our DFT code for the crystal's own cell, whose atoms were relaxed likewise, but on a k-mesh and with its symmetry kept. That narrowed the gap by 0.02 eV. DD-RSH-CAM's share of exact exchange falls from 100% at short range to 34% at long range, which is the inverse of the crystal's electronic permittivity, and is half way between at 0.3 Å.", "At each structure's end our DFT code searched for a lower electronic state, with the net spin free. The atoms were held in that search, so it can miss a state that is lower only once they have moved. At a charge of +3 the state that counts is that search's, with three unpaired electrons, and lies 0.63 eV below the state with one unpaired electron from which the search began, which is part of its gain on relaxing.", "That puts (+2/+1) 6.09 eV, (+1/0) 4.74 eV, (0/−1) 1.07 eV and (−1/−2) 0.92 eV below HSE06's conduction-band bottom.", "At a charge of 0, it has 6 O at 2.04 Å, where Al had 6 O at 1.91 Å. At a charge of +1, with one unpaired electron and 76% of the atoms' spin on one Ir, it has 6 O at 1.97 to 2.02 Å, where Al had 6 O at 1.91 Å. At a charge of −1, with one unpaired electron and 75% of the atoms' spin on one Ir, it has 6 O at 2.07 to 2.36 Å, where Al had 6 O at 1.91 Å. At a charge of +2, with two unpaired electrons and 71% of the atoms' spin on one Ir, it has 6 O at 1.89 to 1.95 Å, where Al had 6 O at 1.91 Å. At a charge of −2, it has 4 O at 2.08 Å, where Al had 6 O at 1.91 Å (of which 2 O are now 2.76 Å away), and 2 O atoms have moved 0.8 to 0.9 Å away from the defect's site.", "The defect's own relaxation in DD-RSH-CAM gained 1.06 eV at +4, 0.96 eV at +3, 0.19 eV at +2, 0.12 eV at +1, 0.05 eV at 0, 0.05 eV at −1 and 0.05 eV at −2.", "At a charge of +1 the defect can capture an electron from the conduction-band bottom, which frees 5.68 eV. Its luminescence isn't settled, since its levels aren't, so these numbers are only for information. The atoms then move, by 1.0 amu^½ Å in mass-weighted distance, and give 1.12 eV to phonons, so the emission peaks at 4.56 eV. Of that relaxation, 0.48 eV is the correction for the cell's size, mostly for the ions' polarisation beyond it. The motion and its forces are only those within the cell. By the forces that set off that motion, the phonons' mean energy is 89 meV, and so the Huang–Rhys factor is 13. That makes the band 0.75 eV wide at half its height in the cold, and 0.77 eV at 300 K. The two states' parabolas cross 4.6 eV up, which is the classical barrier to capture without light. Any error in DD-RSH-CAM's gap passes into these energies.", "At a charge of −1 at least one starting structure didn't settle, or moved atoms too far out for this cell, and is left out. Where Ir has a partly filled d or f shell, its levels are less sure, since its starting structures and spins come from semilocal functionals, and a hybrid too can misplace such a shell."]}, "run_times": ["HSE06 single point, with a search for lower states, in our DFT code, 2 runs (84 atoms): 133 to 163 s each on 8 vCPUs (AMD EPYC, Intel Xeon).", "HSE06 relaxation, with a search for lower states, in our DFT code, 10 runs (84 atoms): 75 to 3,331 s each on 8 vCPUs (AMD EPYC, Intel Xeon).", "HSE06 band edges of the host in our DFT code (14 atoms): 12 s on 16 vCPUs (AMD EPYC).", "HSE06 relaxation of the host's own cell in our DFT code (14 atoms): 20 s on 8 vCPUs (AMD EPYC).", "HSE06 band edges of the host in our DFT code (14 atoms): 80 s on 8 vCPUs (Intel Xeon).", "DD-RSH-CAM single point, with a search for lower states, in our DFT code, 2 runs (84 atoms): 276 to 335 s each on 8 vCPUs (AMD EPYC, Intel Xeon).", "DD-RSH-CAM relaxation, with a search for lower states, in our DFT code, 9 runs (84 atoms): 305 to 4,586 s each on 8 vCPUs (AMD EPYC, Intel Xeon).", "DD-RSH-CAM band edges of the host in our DFT code (14 atoms): 18 s on 16 vCPUs (AMD EPYC).", "DD-RSH-CAM relaxation of the host's own cell in our DFT code (14 atoms): 108 s on 8 vCPUs (Intel Xeon).", "DD-RSH-CAM band edges of the host in our DFT code (14 atoms): 52 s on 8 vCPUs (AMD EPYC)."]}